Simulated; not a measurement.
{"material": "amorphous Ti₇₁Nb₂₄La₅ oxide", "family": "optical oxide films and glasses", "design": {"base": "Ti", "second": "Nb", "second_percent": 24, "third": "La", "third_percent": 5, "fourth": null, "fourth_percent": 0}, "nominal_atomic_percent": {"La": 1.62, "Nb": 7.75, "O": 67.69, "Ti": 22.94}, "method": "One cell of this glass, which learned potentials quenched from the melt and DFT then relaxed. One cell's values scatter about the glass's. Springs kept the hot anions from pairing. So fast a quench leaves more disorder than a real glass has, and the composition may really crystallise or unmix. VASP then calculated the cells in r²SCAN+rVV10 at one k-point, without spin. A cell counts as relaxed if no force is over 0.15 eV/Å. A learned potential proposes how the ions follow a strain or a field, and directions in which it slides are pinned. That can leave one cell's modulus a fifth too high. The moduli are Voigt's averages, an upper bound. Neighbours are counted within 1.32 times the cation's usual distance to its three nearest anions, and their means are over the cations. The mean bond length averages each kind of bond's median. The formation energy is from the elements' crystals and molecules, whose runs had their own cutoff and k-meshes, with no correction. The electrons' responses are plain r²SCAN's. The spectrum is of independent electrons on a finer mesh, with the empty bands raised by HSE06's shift. Tauc's line is fitted where α is 30,000 to 200,000 per cm, and no gap is given where it ends well below the cells' lowest transitions. The index is at 633 nm, from ε∞ in a finite field, with that spectrum's dispersion.", "check_against_measurements": {"summary": "Against measurements on dense films and bulk glasses of oxides and oxynitrides, this method's mean error, and its root-mean-square error in a change, were: density 1% low and 5% (45 cases); Young's modulus 18% low and 21% (29 cases); index 1% high and 3% (34 cases); dielectric constant κ 3% low and 37% (76 cases); Tauc gap 13% low and 23% (31 cases, and 1 with no value). Over amorphous materials of all sorts, they were 1% high and 2% for 50 bond lengths, and 1% high and 13% for 53 coordination numbers. No formation energy or thermal conductivity was compared.", "properties": {"density": {"bar": "met", "least_change_taken_as_resolved": "12%"}, "Young's modulus": {"bar": "missed, with an error in a change of 21% (23% among films), against a bar of 11% and 64% for predicting no change", "least_change_taken_as_resolved": "26%"}, "refractive index": {"bar": "missed, with an error in a change of 4.1% among films, against a bar of 3.5% and 19% for predicting no change", "least_change_taken_as_resolved": "7%"}, "dielectric constant κ": {"bar": "missed, with an error in a change of 37% (45% among films), against a bar of 15% and 90% for predicting no change", "least_change_taken_as_resolved": "57%"}, "Tauc gap": {"bar": "missed, with an error in a change of 23%, against a bar of 9% and 39% for predicting no change", "least_change_taken_as_resolved": "26%"}, "mean bond length": {"bar": "missed, with an error in a change of 2.7% among films, against a bar of 2% and 22% for predicting no change", "least_change_taken_as_resolved": "4%"}, "mean coordination number": {"bar": "missed, with an error in a change of 13% (15% among films), against a bar of 10% and 69% for predicting no change", "least_change_taken_as_resolved": "17%"}}}, "atoms_in_the_cell": {"La": 1, "Nb": 7, "O": 65, "Ti": 23}, "density_g_per_cm3": 4.288, "youngs_modulus_gpa": 114.128, "mean_coordination": 5.774, "mean_bond_length_angstrom": 1.987, "formation_energy_ev_per_atom": -3.199, "static_dielectric_constant": 28.951, "refractive_index": 2.393, "tauc_gap_ev": 3.968, "bulk_modulus_gpa": 93.474, "shear_modulus_gpa": 44.014, "electronic_dielectric_constant": 5.393, "hse06_gap_between_levels_at_gamma_ev": 3.806, "failures": [], "structure_from_the_learned_potential": {"cubic_cell_side_angstrom": 10.45, "positions_angstrom": {"La": [[7.368, 7.93, 9.242]], "Nb": [[5.002, 7.46, 3.374], [2.294, 3.648, 0.763], [8.985, 5.193, 6.813], [1.331, 3.457, 5.257], [1.356, 6.839, 3.449], [8.203, 10.302, 6.908], [8.406, 9.959, 1.591]], "O": [[0.297, 6.253, 7.186], [9.039, 1.346, 0.722], [3.171, 7.135, 2.963], [1.723, 7.507, 5.341], [4.661, 0.318, 9.81], [0.26, 3.571, 1.036], [1.767, 5.072, 4.611], [8.706, 6.765, 5.841], [9.801, 0.688, 7.776], [2.064, 9.713, 9.362], [9.151, 3.434, 8.702], [1.729, 1.686, 1.359], [1.474, 4.532, 9.612], [0.815, 1.437, 9.482], [3.262, 2.708, 5.188], [6.521, 7.516, 4.604], [1.966, 9.925, 4.36], [8.406, 5.865, 8.503], [7.878, 1.716, 6.426], [3.916, 8.979, 7.368], [3.463, 5.236, 0.515], [6.051, 3.631, 2.686], [10.011, 0.236, 2.804], [5.923, 6.968, 7.107], [6.79, 9.59, 0.648], [3.16, 3.735, 2.531], [4.796, 4.151, 7.014], [10.067, 3.882, 5.959], [7.024, 9.902, 5.336], [6.166, 1.818, 0.58], [5.783, 2.313, 4.917], [7.364, 4.466, 6.282], [7.227, 0.779, 2.751], [4.192, 7.597, 5.326], [6.556, 3.198, 8.695], [4.418, 7.85, 9.988], [6.556, 9.432, 7.672], [9.522, 6.25, 0.512], [9.374, 8.993, 0.14], [8.249, 8.517, 2.696], [1.353, 9.16, 6.994], [5.725, 6.517, 1.957], [0.744, 2.276, 3.807], [0.534, 5.438, 2.582], [1.064, 1.374, 6.092], [0.97, 7.913, 1.841], [7.914, 4.015, 0.719], [1.5, 7.191, 9.389], [10.154, 7.622, 4.223], [3.294, 6.397, 7.722], [3.369, 10.219, 1.239], [2.095, 3.899, 7.126], [3.403, 2.603, 10.196], [4.734, 5.2, 4.553], [5.222, 1.663, 7.443], [8.946, 3.085, 2.737], [8.352, 5.686, 3.101], [6.247, 5.763, 9.796], [7.734, 0.728, 8.899], [5.274, 9.195, 2.811], [9.69, 9.82, 5.505], [4.693, 1.269, 2.848], [9.069, 8.612, 7.574], [4.529, 10.058, 5.254], [2.822, 1.315, 7.983]], "Ti": [[1.228, 0.473, 7.824], [3.595, 2.682, 7.0], [4.518, 3.57, 3.723], [5.685, 8.734, 6.163], [4.849, 6.255, 0.357], [7.271, 2.603, 1.953], [2.834, 8.971, 5.714], [0.493, 0.429, 4.554], [10.448, 1.944, 2.043], [6.026, 1.391, 9.197], [1.697, 5.539, 8.211], [8.286, 7.176, 3.969], [5.711, 0.591, 4.155], [0.207, 7.62, 0.279], [6.506, 2.842, 6.579], [5.132, 0.144, 1.319], [3.081, 8.231, 8.814], [4.661, 5.913, 6.429], [7.602, 4.431, 9.454], [10.379, 8.006, 6.179], [9.415, 4.795, 1.796], [9.455, 1.75, 9.297], [2.712, 0.781, 10.321]]}}, "structure_relaxed_by_dft": {"cubic_cell_side_angstrom": 10.43, "positions_angstrom": {"La": [[7.305, 7.912, 9.229]], "Nb": [[5.018, 7.439, 3.397], [2.174, 3.724, 0.858], [8.996, 5.103, 6.862], [1.287, 3.382, 5.263], [1.355, 6.744, 3.371], [8.217, 10.275, 6.945], [8.363, 9.909, 1.6]], "O": [[0.285, 6.216, 7.194], [8.994, 1.295, 0.718], [3.14, 7.132, 3.016], [1.752, 7.403, 5.35], [4.614, 0.367, 9.794], [0.115, 3.427, 0.834], [1.462, 5.017, 4.482], [8.76, 6.711, 5.83], [9.83, 0.743, 7.769], [2.07, 9.752, 9.349], [9.122, 3.489, 8.621], [1.708, 1.749, 1.421], [1.464, 4.582, 9.615], [0.827, 1.459, 9.496], [3.253, 2.74, 5.183], [6.54, 7.437, 4.574], [1.945, 9.813, 4.307], [8.329, 5.863, 8.478], [7.885, 1.715, 6.401], [3.898, 9.004, 7.352], [3.389, 5.3, 0.574], [6.061, 3.666, 2.695], [9.979, 0.181, 2.786], [5.948, 7.024, 7.118], [6.739, 9.56, 0.646], [3.17, 3.747, 2.575], [4.812, 4.16, 7.037], [10.044, 3.729, 6.059], [7.008, 9.857, 5.354], [6.173, 1.806, 0.57], [5.786, 2.305, 4.92], [7.362, 4.487, 6.217], [7.229, 0.77, 2.753], [4.223, 7.598, 5.34], [6.569, 3.144, 8.669], [4.414, 7.891, 9.975], [6.502, 9.521, 7.723], [9.421, 6.248, 0.448], [9.335, 8.973, 0.128], [8.229, 8.446, 2.691], [1.351, 9.11, 6.991], [5.7, 6.521, 1.944], [0.7, 2.22, 3.814], [0.846, 5.306, 2.15], [1.152, 1.31, 6.065], [0.908, 7.87, 1.821], [7.909, 4.003, 0.704], [1.496, 7.223, 9.352], [10.195, 7.603, 4.185], [3.332, 6.404, 7.729], [3.334, 10.25, 1.249], [2.111, 3.945, 7.085], [3.345, 2.701, 10.263], [4.694, 5.216, 4.578], [5.213, 1.656, 7.414], [8.954, 3.066, 2.712], [8.561, 5.634, 3.096], [6.161, 5.722, 9.761], [7.791, 0.73, 8.887], [5.257, 9.191, 2.838], [9.677, 9.777, 5.502], [4.707, 1.307, 2.849], [9.013, 8.606, 7.581], [4.503, 10.062, 5.251], [2.805, 1.414, 8.055]], "Ti": [[1.252, 0.471, 7.831], [3.62, 2.69, 6.998], [4.523, 3.563, 3.736], [5.665, 8.773, 6.205], [4.788, 6.272, 0.359], [7.253, 2.602, 1.96], [2.817, 8.912, 5.697], [0.496, 0.365, 4.528], [10.365, 1.9, 2.044], [6.036, 1.336, 9.16], [1.729, 5.531, 8.186], [8.318, 7.108, 3.978], [5.697, 0.582, 4.162], [0.174, 7.601, 0.24], [6.537, 2.846, 6.562], [5.092, 0.156, 1.321], [3.06, 8.265, 8.81], [4.695, 5.921, 6.439], [7.529, 4.442, 9.442], [10.395, 7.919, 6.131], [9.488, 4.789, 1.68], [9.46, 1.811, 9.301], [2.679, 0.898, 10.317]]}}, "run_times": ["melt and quench on the learned potential PET-MAD-S 1.6 (with VASP's single points, to correct its pressure), 6 runs (96 to 102 atoms): 8,143 to 9,963 s each on 4 vCPUs (AMD EPYC).", "r²SCAN+rVV10 relaxation in VASP, 6 runs (96 to 102 atoms): 655 to 7,652 s each on 16 vCPUs (AMD EPYC, Intel Xeon).", "r²SCAN response to a field in VASP, 4 runs (96 to 102 atoms): 3,456 to 4,618 s each on 16 vCPUs (AMD EPYC).", "r²SCAN+rVV10 force constants in VASP, 4 runs (96 to 102 atoms): 1,210 to 2,502 s each on 16 vCPUs (AMD EPYC).", "r²SCAN+rVV10 elastic constants in VASP, 6 runs (96 to 102 atoms): 1,123 to 3,845 s each on 16 vCPUs (AMD EPYC, Intel Xeon).", "HSE06 levels in VASP, 4 runs (96 to 102 atoms): 413 to 664 s each on 16 vCPUs (AMD EPYC).", "r²SCAN optical spectrum in VASP, 4 runs (96 to 102 atoms): 892 to 1,567 s each on 16 vCPUs (AMD EPYC)."]}